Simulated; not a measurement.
{"formula": "BiCr2WO8", "space_group": "Cmmm", "property": "magnetic moments under pressure", "method": {"name": "r²SCAN+U (U = 1 eV on Cr and 3 eV on W), from cells of slightly less and more volume with the shape and atoms relaxed, at 0 K", "program": "dft", "known_error": "In our tests of r²SCAN on three strongly magnetic metals, the net moment's fall with pressure was within 12% of the measured one in two of them, but three times too small in YFe₂, and in 29 crystals whose d ln m/d ln V was 1 or more, another meta-GGA found no magnetic order in half, and typically differed by a factor of two in the rest."}, "notes": ["The values leave out spin–orbit coupling.", "The remaining notes are on the crystal's structure and ground state.", "r²SCAN+U can choose the wrong magnetic order, or give one to a crystal that really has none."], "caution": "The crystal's structure or ground state is in some doubt; see the notes after the results.", "structure": {"cell": {"a": 6.545, "b": 6.583, "c": 6.367}, "sites": [["Bi", "2a", 0, 0, 0], ["Cr", "4l", 0, 0.5, 0.2575], ["W", "2d", 0, 0, 0.5], ["O", "4g", 0.3256, 0, 0], ["O", "4h", 0.2971, 0, 0.5], ["O", "8n", 0, 0.2005, 0.282]], "relaxed_in": "r²SCAN+U (U = 1 eV on Cr and 3 eV on W)", "starting_structure": "a calculated one from the Alexandria database"}, "values": {"log_moment_slope_with_log_volume": 0.26, "hydrostatic_bulk_modulus_GPa": 200}, "ground_state": {"method": "r²SCAN+U", "program": "dft", "energy_above_hull_meV_per_atom": 122, "magnetic_order": "ferrimagnetic", "kind_of_order_is_decided_in_this_method": false}, "notes_on_the_results": {"notes": ["With 2% less and more volume (steps of 0.02 in ln V), and the shape and atoms relaxed, in the same magnetic order, the pressure changes by +4.18 and −3.81 GPa, which is a bulk modulus of 200 GPa. Each 1% of volume changes a by 0.35%, b by 0.41% and c by 0.24%.", "The integral of the spin density's size, which is 0.52 μB per atom, changes by −0.51% when squeezed and by +0.54% when stretched, so d ln m/d ln V is 0.26. The net moment changes by −0.014 and +0.016 μB per formula unit.", "The remaining notes are on the crystal's structure and ground state.", "The magnetic order is undecided, since the lowest states are too close to rank with confidence.", "In its magnetic order, a distortion shifts atoms by up to 0.05 Å, which is averaged out in the structure that is given.", "The crystal comes out as a metal with its U, which suits insulators: a U favours moments, and an order of charges or orbitals that would open a gap can be missed."]}, "run_times": {"this_property": ["r²SCAN+U relaxation in a fixed cell, 6 runs (24 atoms, 324 k-points, spin-polarised): from 58 s (4 steps) to 2.7 min (7 steps) on 16 vCPUs (AMD EPYC), summing to 12 min."]}}